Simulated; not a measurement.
{"formula": "K4AuBr2Cl", "space_group": "P2/m", "property": "refractive index and optical absorption", "method": {"name": "r²SCAN+rVV10 by independent particles, moved to HSE06's gap, without excitons, local fields, phonons or spin–orbit coupling", "program": "dft", "known_error": "In our tests on 54 crystals with direct gaps over 1.2 eV, it missed the refractive index measured below the gap by 3% on average, while Abbe numbers were about a quarter too high, and absorption near the edge was often only half the measured."}, "notes": ["If p, d or f levels of Au form a band edge, spin–orbit coupling mixes them, which can shrink the spread between polarisations.", "The onsets share the error of HSE06's gap. In our tests on 150 semiconductors to which it gave 1 to 4 eV, HSE06 missed the measured gap by 0.3 eV on average, and was up to about 1 eV too narrow in ionic ones.", "Coordinates of k are in the reciprocal axes of the conventional cell.", "The remaining notes are on the crystal's structure and ground state.", "In our tests on compounds of Rh, Ir, Pd, Pt or Au with oxygen or a halogen, the gap in r²SCAN+rVV10 was typically 30 to 50% narrower than HSE06's, which may itself be too wide.", "With spin–orbit coupling a gap in r²SCAN+rVV10 is usually too narrow, so it needn't be nearer the real one than the gap without."], "caution": "Some of these results are doubtful; see the notes after them.", "structure": {"cell": {"a": 7.923, "b": 4.563, "c": 7.964, "beta": 109.3}, "sites": [["K", "2m", 0.2427, 0, 0.7407], ["K", "2n", 0.2482, 0.5, 0.257], ["Au", "1a", 0, 0, 0], ["Br", "1e", 0.5, 0.5, 0], ["Br", "1g", 0.5, 0, 0.5], ["Cl", "1f", 0, 0.5, 0.5]], "relaxed_in": "r²SCAN+rVV10", "starting_structure": "a calculated one from the Alexandria database"}, "values": {"refractive_index_at_long_wavelengths": 1.76, "electronic_permittivity": 3.09, "refractive_index_at_589_nm": 1.82, "refractive_index_at_589_nm_by_polarisation": {"at 7° from c": 1.8, "nearly perpendicular to the bc plane": 1.81, "along b": 1.84}, "birefringence_at_long_wavelengths": 0.021, "birefringence_at_589_nm": 0.036, "abbe_number": 16, "onset_of_direct_absorption_at_1_per_μm_eV": 3.82, "onset_above_band_gap_eV": 0.0, "onset_of_direct_absorption_at_10_per_μm_eV": 3.96, "direct_absorption_at_589_nm_per_μm": 0, "efficiency_of_an_ideal_solar_cell_0.5_μm_thick_by_direct_absorption_percent": 0.2}, "ground_state": {"method": "r²SCAN+rVV10", "program": "dft", "energy_above_hull_meV_per_atom": 43, "magnetic_order": "none"}, "notes_on_the_results": {"notes": ["Every transition is moved up by 0.26 eV, which makes the least direct gap 3.82 eV, as in HSE06. That is also its band gap.", "The transition across r²SCAN+rVV10's least direct gap, at the zone-boundary point k = (0, 0.5, 0), is allowed: its Kane energy 2|p|²/m is 3.11 eV, as a mean over polarisations.", "Some polarisation reaches 1 per μm at 3.82 eV, and at 4.42 eV all of them do, a spread of 0.60 eV. The first polarisation lies along b and the last at 9° from c, 90° apart.", "Up to 11 eV, the mean ε₂, smoothed by 0.1 eV, has peaks of 4.8 at 5.2 eV, 2.6 at 6.1 eV and 2.5 at 8.5 eV.", "Spin–orbit coupling, which is left out, narrows the least direct gap by 0.08 eV, and may move the onsets by as much."]}, "run_times": {"this_property": ["HSE06 single point (8 atoms, 16 k-points): 7 s on 16 vCPUs (Intel Xeon).", "r²SCAN+rVV10 single point with independent-particle optics (8 atoms, 54 k-points, 85 bands, k·p interpolation between the k-points): 25 s on 4 vCPUs (Intel Xeon).", "r²SCAN+rVV10 single point with independent-particle optics (8 atoms, 54 k-points, 1 k-point for the optics, 23 empty bands): 23 s on 4 vCPUs (Intel Xeon).", "Together these used 5.1 vCPU-minutes."]}}